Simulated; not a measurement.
{"material": "Ge/Hg₀.₃₁₂₅Zn₀.₆₈₇₅S on GaAs(110)", "family": "junctions between semiconductors of different families", "design": {"substrate": "GaAs", "face": "110", "first": "Ge", "second": "Hg0.3125Zn0.6875S"}, "junction": "Ge/Hg₀.₃₁₂₅Zn₀.₆₈₇₅S on GaAs(110)", "substrate": "GaAs", "face": "110", "method": "VASP. Each layer is strained to the substrate's lattice and relaxed in r²SCAN+rVV10. Its band edges are HSE06's, plus the shift that spin–orbit coupling gives the valence edge in r²SCAN. A superlattice of the two, relaxed in r²SCAN, lines them up. An alloy's conduction edge is the centre of its lowest unfolded valley. Its valence edge comes from the centre of its cell's three top levels, split again by the standard three-band formula, with its parents' calculated splitting under this strain and the cell's own strength of spin–orbit coupling.", "check_against_measurements": {"summary": "Against 14 measured junctions between families, the barrier for holes missed by 0.38 eV on average and by up to 0.75. Ten have germanium or its tin alloy as one side, six of them from one laboratory, and all ten steps came out too large in size. Only two join a III–V to a II–VI, and both came out about 0.2 eV too small. The other two, with silicon and copper chloride, came out 0.6 eV too small, and silicon-rich layers were left out of these rules after that was seen. Ten were measured on (001), where the offset depends on the interface's make-up, and all were calculated on (110). Barriers for electrons missed by 0.34 on average, their changes were no better than predicting none, and the gaps weren't scored.", "properties": {"barrier for holes": {"bar": "missed, with values 0.38 eV off on average against a bar of 0.34, though its error in a change is 0.17 where predicting no change has 0.49", "least_change_taken_as_resolved": "0.65 eV"}}, "failed": {"barrier for electrons": "an error in a change of 0.34 eV, against a bar of 0.17 and 0.33 for predicting no change"}}, "limits": "The atoms are at rest and the interfaces abrupt. Each layer is taken as coherent and uniform, whether or not it could be grown so. This method's gaps are mostly too small, by up to about 0.3 eV in cubic III–V compounds, 0.5 in cubic II–VI ones and 0.9 in ZnO, so it can close a narrow gap that is really open. Real interfaces between families mix and dope each other, which is left out. Against the centre of the top levels in cells of 256 atoms, in r²SCAN without spin–orbit coupling, an alloy's valence edge was mostly within 0.04 eV, but up to 0.12 too low in alloys of very unlike anions, whose highest, partly localised level lay up to 0.18 above it. The small cell also mixes the valleys, so the conduction edge can lie 0.3 eV above the cell's lowest level, and is then uncertain by about 0.1.", "definition": "A barrier is the step in energy that a carrier meets in passing from the first layer into the second, as the mean of the superlattice's two interfaces. For electrons it is the second layer's conduction edge less the first's, and for holes the first layer's valence edge less the second's.", "barriers_eV": {"HSE06": {"electrons": -0.419, "holes": 1.526}, "HSE06 with spin–orbit coupling": {"electrons": -0.419, "holes": 1.618}}, "alignment_as_calculated": "of type II, with electrons in the second layer and holes in the first, whose edges lie 0.29 eV apart (within the method's error of touching), though its smaller barrier is near enough to zero for the method's error to change the type", "first_layer": {"material": "Ge", "cell": "four atoms", "unstrained_a_by_Vegards_law_A": 5.65, "mean_strain_in_plane_percent": 0.02, "strain_along_growth_axis_percent": 0.04, "mean_tensile_stress_in_plane_GPa": -0.0, "mean_bond_lengths_A": {"Ge–Ge": 2.447}, "band_gap_eV": {"HSE06": 0.806, "HSE06 with spin–orbit coupling": 0.711}, "HSE06_valleys_above_conduction_edge_eV": {"L": [0.0, 0.0, -0.0, -0.0], "Γ": [0.08], "Δ": [0.24, 0.24, 0.24], "X": [0.44, 0.44, 0.44]}, "r2SCAN_splitting_of_top_two_valence_bands_eV": 0.002, "structure_before_relaxing": {"cell_A": [[3.996, 0.0, 0.0], [0.0, 5.651, 0.0], [0.0, 0.0, 3.995]], "symbols": ["Ge", "Ge", "Ge", "Ge"], "positions_A": [[0.0, 0.0, 0.999], [0.0, 1.413, 2.996], [1.998, 2.826, 2.996], [1.998, 4.238, 0.999]]}, "structure_after_relaxing": {"cell_A": [[3.996, 0.0, 0.0], [0.0, 5.651, 0.0], [0.0, 0.0, 3.997]], "symbols": ["Ge", "Ge", "Ge", "Ge"], "positions_A": [[0.0, 0.0, 0.999], [-0.0, 1.413, 2.998], [1.998, 2.826, 2.998], [1.998, 4.238, 0.999]]}}, "second_layer": {"material": "Hg0.3125Zn0.6875S", "cell": "one special quasirandom structure of 32 atoms", "unstrained_a_by_Vegards_law_A": 5.539, "mean_strain_in_plane_percent": 2.02, "strain_along_growth_axis_percent": -1.96, "mean_tensile_stress_in_plane_GPa": 2.5, "mean_bond_lengths_A": {"Hg–S": 2.551, "Zn–S": 2.36}, "band_gap_eV": {"HSE06": 1.914, "HSE06 with spin–orbit coupling": 1.91}, "HSE06_valleys_above_conduction_edge_eV": {"Γ": [0.0], "L": [1.46, 1.36, 1.56, 1.6], "X": [2.18, 2.18, 2.06], "Δ": [2.26, 2.26, 2.18]}, "splitting_of_top_two_valence_bands_from_its_parents_under_this_strain_eV": 0.146, "small_cells_own_highest_level_above_the_valence_edge_eV": 0.032, "structure_before_relaxing": {"cell_A": [[7.992, 0.0, 0.0], [0.0, 11.302, 0.0], [0.0, 0.0, 7.74]], "symbols": ["Hg", "S", "Zn", "S", "Hg", "S", "Hg", "S", "Zn", "S", "Hg", "S", "Zn", "S", "Zn", "S", "Hg", "S", "Zn", "S", "Zn", "S", "Zn", "S", "Zn", "S", "Zn", "S", "Zn", "S", "Zn", "S"], "positions_A": [[0.0, 0.0, 0.967], [0.0, 1.413, 2.902], [1.998, 2.826, 2.902], [1.998, 4.238, 0.967], [0.0, 0.0, 4.837], [0.0, 1.413, 6.772], [1.998, 2.826, 6.772], [1.998, 4.238, 4.837], [0.0, 5.651, 0.967], [0.0, 7.064, 2.902], [1.998, 8.476, 2.902], [1.998, 9.889, 0.967], [0.0, 5.651, 4.837], [0.0, 7.064, 6.772], [1.998, 8.476, 6.772], [1.998, 9.889, 4.837], [3.996, 0.0, 0.967], [3.996, 1.413, 2.902], [5.994, 2.826, 2.902], [5.994, 4.238, 0.967], [3.996, 0.0, 4.837], [3.996, 1.413, 6.772], [5.994, 2.826, 6.772], [5.994, 4.238, 4.837], [3.996, 5.651, 0.967], [3.996, 7.064, 2.902], [5.994, 8.476, 2.902], [5.994, 9.889, 0.967], [3.996, 5.651, 4.837], [3.996, 7.064, 6.772], [5.994, 8.476, 6.772], [5.994, 9.889, 4.837]]}, "structure_after_relaxing": {"cell_A": [[7.992, 0.0, 0.0], [0.0, 11.302, 0.0], [0.0, 0.0, 7.68]], "symbols": ["Hg", "S", "Zn", "S", "Hg", "S", "Hg", "S", "Zn", "S", "Hg", "S", "Zn", "S", "Zn", "S", "Hg", "S", "Zn", "S", "Zn", "S", "Zn", "S", "Zn", "S", "Zn", "S", "Zn", "S", "Zn", "S"], "positions_A": [[-0.059, -0.029, 1.006], [0.006, 1.702, 2.89], [2.019, 2.948, 2.896], [2.005, 4.419, 1.059], [-0.043, -0.083, 4.762], [-0.136, 1.574, 6.712], [2.044, 2.852, 6.713], [2.002, 4.438, 4.7], [-0.036, 5.644, 0.934], [-0.15, 6.949, 2.89], [2.004, 8.286, 2.916], [1.991, 9.776, 0.852], [-0.033, 5.631, 4.819], [0.002, 7.058, 6.696], [2.023, 8.365, 6.687], [2.138, 9.907, 4.902], [4.033, -0.01, 1.016], [3.997, 1.587, 3.002], [5.979, 2.938, 2.895], [5.979, 4.283, 0.939], [4.035, 0.004, 4.782], [4.161, 1.456, 6.61], [5.98, 2.927, 6.703], [5.989, 4.307, 4.818], [4.028, 5.632, 0.936], [4.138, 6.92, 2.881], [5.969, 8.349, 2.902], [5.986, 9.632, 0.966], [4.028, 5.628, 4.818], [3.995, 7.025, 6.711], [5.972, 8.352, 6.687], [5.855, 9.76, 4.776]]}}, "superlattice_before_relaxing": {"cell_A": [[7.992, 0.0, 0.0], [0.0, 11.302, 0.0], [0.0, 0.0, 31.347]], "symbols": ["Ge", "Ge", "Ge", "Ge", "Ge", "Ge", "Ge", "Ge", "Ge", "Ge", "Ge", "Ge", "Ge", "Ge", "Ge", "Ge", "Ge", "Ge", "Ge", "Ge", "Ge", "Ge", "Ge", "Ge", "Ge", "Ge", "Ge", "Ge", "Ge", "Ge", "Ge", "Ge", "Ge", "Ge", "Ge", "Ge", "Ge", "Ge", "Ge", "Ge", "Ge", "Ge", "Ge", "Ge", "Ge", "Ge", "Ge", "Ge", "Ge", "Ge", "Ge", "Ge", "Ge", "Ge", "Ge", "Ge", "Ge", "Ge", "Ge", "Ge", "Ge", "Ge", "Ge", "Ge", "Hg", "S", "Zn", "S", "Hg", "S", "Hg", "S", "Zn", "S", "Hg", "S", "Zn", "S", "Zn", "S", "Hg", "S", "Zn", "S", "Zn", "S", "Zn", "S", "Zn", "S", "Zn", "S", "Zn", "S", "Zn", "S", "Hg", "S", "Zn", "S", "Hg", "S", "Hg", "S", "Zn", "S", "Hg", "S", "Zn", "S", "Zn", "S", "Hg", "S", "Zn", "S", "Zn", "S", "Zn", "S", "Zn", "S", "Zn", "S", "Zn", "S", "Zn", "S"], "positions_A": [[0.0, 0.0, 0.999], [0.0, 1.413, 2.998], [1.998, 2.826, 2.998], [1.998, 4.238, 0.999], [0.0, 0.0, 4.996], [0.0, 1.413, 6.994], [1.998, 2.826, 6.994], [1.998, 4.238, 4.996], [0.0, 0.0, 8.993], [0.0, 1.413, 10.991], [1.998, 2.826, 10.991], [1.998, 4.238, 8.993], [0.0, 0.0, 12.99], [0.0, 1.413, 14.988], [1.998, 2.826, 14.988], [1.998, 4.238, 12.99], [0.0, 5.651, 0.999], [0.0, 7.064, 2.998], [1.998, 8.477, 2.998], [1.998, 9.889, 0.999], [0.0, 5.651, 4.996], [0.0, 7.064, 6.994], [1.998, 8.477, 6.994], [1.998, 9.889, 4.996], [0.0, 5.651, 8.993], [0.0, 7.064, 10.991], [1.998, 8.477, 10.991], [1.998, 9.889, 8.993], [0.0, 5.651, 12.99], [0.0, 7.064, 14.988], [1.998, 8.477, 14.988], [1.998, 9.889, 12.99], [3.996, 0.0, 0.999], [3.996, 1.413, 2.998], [5.994, 2.826, 2.998], [5.994, 4.238, 0.999], [3.996, 0.0, 4.996], [3.996, 1.413, 6.994], [5.994, 2.826, 6.994], [5.994, 4.238, 4.996], [3.996, 0.0, 8.993], [3.996, 1.413, 10.991], [5.994, 2.826, 10.991], [5.994, 4.238, 8.993], [3.996, 0.0, 12.99], [3.996, 1.413, 14.988], [5.994, 2.826, 14.988], [5.994, 4.238, 12.99], [3.996, 5.651, 0.999], [3.996, 7.064, 2.998], [5.994, 8.477, 2.998], [5.994, 9.889, 0.999], [3.996, 5.651, 4.996], [3.996, 7.064, 6.994], [5.994, 8.477, 6.994], [5.994, 9.889, 4.996], [3.996, 5.651, 8.993], [3.996, 7.064, 10.991], [5.994, 8.477, 10.991], [5.994, 9.889, 8.993], [3.996, 5.651, 12.99], [3.996, 7.064, 14.988], [5.994, 8.477, 14.988], [5.994, 9.889, 12.99], [7.933, 11.273, 16.993], [0.006, 1.702, 18.877], [2.019, 2.948, 18.883], [2.005, 4.419, 17.046], [7.948, 11.219, 20.749], [7.856, 1.574, 22.699], [2.044, 2.852, 22.7], [2.002, 4.438, 20.687], [7.956, 5.644, 16.921], [7.842, 6.949, 18.877], [2.004, 8.286, 18.904], [1.991, 9.776, 16.839], [7.959, 5.631, 20.807], [0.002, 7.058, 22.684], [2.023, 8.365, 22.674], [2.138, 9.907, 20.89], [4.033, 11.292, 17.003], [3.997, 1.587, 18.989], [5.979, 2.938, 18.882], [5.979, 4.283, 16.927], [4.035, 0.004, 20.77], [4.161, 1.456, 22.597], [5.98, 2.927, 22.69], [5.989, 4.307, 20.805], [4.028, 5.632, 16.924], [4.138, 6.92, 18.868], [5.969, 8.349, 18.89], [5.986, 9.632, 16.954], [4.028, 5.628, 20.806], [3.995, 7.025, 22.698], [5.972, 8.352, 22.674], [5.855, 9.76, 20.764], [7.933, 11.273, 24.673], [0.006, 1.702, 26.557], [2.019, 2.948, 26.563], [2.005, 4.419, 24.726], [7.948, 11.219, 28.429], [7.856, 1.574, 30.379], [2.044, 2.852, 30.38], [2.002, 4.438, 28.367], [7.956, 5.644, 24.601], [7.842, 6.949, 26.557], [2.004, 8.286, 26.583], [1.991, 9.776, 24.519], [7.959, 5.631, 28.486], [0.002, 7.058, 30.363], [2.023, 8.365, 30.354], [2.138, 9.907, 28.569], [4.033, 11.292, 24.683], [3.997, 1.587, 26.669], [5.979, 2.938, 26.562], [5.979, 4.283, 24.606], [4.035, 0.004, 28.449], [4.161, 1.456, 30.277], [5.98, 2.927, 30.37], [5.989, 4.307, 28.485], [4.028, 5.632, 24.603], [4.138, 6.92, 26.548], [5.969, 8.349, 26.569], [5.986, 9.632, 24.633], [4.028, 5.628, 28.486], [3.995, 7.025, 30.378], [5.972, 8.352, 30.354], [5.855, 9.76, 28.443]]}, "superlattice_after_relaxing": {"cell_A": [[7.992, 0.0, 0.0], [0.0, 11.302, 0.0], [0.0, 0.0, 31.347]], "symbols": ["Ge", "Ge", "Ge", "Ge", "Ge", "Ge", "Ge", "Ge", "Ge", "Ge", "Ge", "Ge", "Ge", "Ge", "Ge", "Ge", "Ge", "Ge", "Ge", "Ge", "Ge", "Ge", "Ge", "Ge", "Ge", "Ge", "Ge", "Ge", "Ge", "Ge", "Ge", "Ge", "Ge", "Ge", "Ge", "Ge", "Ge", "Ge", "Ge", "Ge", "Ge", "Ge", "Ge", "Ge", "Ge", "Ge", "Ge", "Ge", "Ge", "Ge", "Ge", "Ge", "Ge", "Ge", "Ge", "Ge", "Ge", "Ge", "Ge", "Ge", "Ge", "Ge", "Ge", "Ge", "Hg", "S", "Zn", "S", "Hg", "S", "Hg", "S", "Zn", "S", "Hg", "S", "Zn", "S", "Zn", "S", "Hg", "S", "Zn", "S", "Zn", "S", "Zn", "S", "Zn", "S", "Zn", "S", "Zn", "S", "Zn", "S", "Hg", "S", "Zn", "S", "Hg", "S", "Hg", "S", "Zn", "S", "Hg", "S", "Zn", "S", "Zn", "S", "Hg", "S", "Zn", "S", "Zn", "S", "Zn", "S", "Zn", "S", "Zn", "S", "Zn", "S", "Zn", "S"], "positions_A": [[-0.026, 0.059, 1.055], [-0.012, 1.615, 2.962], [1.996, 3.022, 3.055], [1.998, 4.498, 1.129], [0.006, 0.217, 4.973], [0.004, 1.634, 6.963], [2.003, 3.039, 7.033], [2.001, 4.433, 5.039], [0.001, 0.206, 8.936], [0.002, 1.604, 10.928], [2.002, 3.015, 11.009], [2.003, 4.453, 9.024], [0.004, 0.198, 12.915], [-0.002, 1.647, 14.856], [2.002, 3.023, 14.92], [2.001, 4.499, 12.963], [-0.063, 5.795, 1.028], [-0.009, 7.301, 2.978], [1.994, 8.714, 2.995], [1.987, 9.961, 0.903], [0.005, 5.847, 4.959], [0.003, 7.267, 6.961], [2.001, 8.681, 6.996], [1.999, 10.098, 5.004], [0.002, 5.864, 8.971], [0.004, 7.296, 10.954], [2.001, 8.706, 10.996], [2.001, 10.103, 8.987], [0.004, 5.903, 12.948], [0.007, 7.085, 15.073], [1.998, 8.506, 14.949], [1.998, 10.079, 13.035], [4.017, 0.038, 1.019], [4.008, 1.619, 2.926], [5.997, 3.053, 2.993], [5.98, 4.305, 0.898], [3.994, 0.216, 4.948], [3.998, 1.628, 6.951], [5.995, 3.04, 6.998], [5.993, 4.442, 4.999], [4.001, 0.205, 8.935], [4.0, 1.602, 10.934], [5.996, 3.019, 10.998], [5.996, 4.447, 9.002], [3.997, 0.194, 12.927], [4.002, 1.64, 14.875], [5.994, 3.024, 14.897], [5.995, 4.511, 12.951], [4.05, 5.799, 1.066], [4.006, 7.317, 2.993], [5.999, 8.717, 3.033], [5.999, 9.911, 0.917], [3.994, 5.851, 4.964], [3.998, 7.267, 6.965], [5.996, 8.681, 7.006], [5.997, 10.115, 5.024], [4.002, 5.866, 8.973], [3.999, 7.299, 10.952], [5.998, 8.705, 11.026], [5.997, 10.097, 9.005], [3.995, 5.905, 12.944], [3.991, 7.089, 15.065], [5.995, 8.491, 14.992], [5.998, 10.082, 13.075], [7.925, 11.335, 16.729], [0.002, 1.48, 18.934], [2.02, 2.672, 18.916], [2.005, 4.138, 16.978], [7.948, 10.987, 20.753], [7.85, 1.35, 22.717], [2.035, 2.632, 22.663], [2.0, 4.236, 20.657], [7.967, 5.525, 16.927], [7.844, 6.735, 18.934], [2.011, 8.07, 18.882], [1.997, 9.693, 16.914], [7.956, 5.416, 20.852], [0.002, 6.84, 22.719], [2.02, 8.153, 22.678], [2.137, 9.673, 20.891], [4.048, 11.37, 16.789], [3.995, 1.363, 19.075], [5.972, 2.662, 18.958], [5.986, 4.099, 16.975], [4.034, -0.224, 20.813], [4.153, 1.234, 22.643], [5.975, 2.701, 22.703], [5.987, 4.099, 20.831], [4.018, 5.514, 16.9], [4.137, 6.691, 18.911], [5.965, 8.13, 18.896], [5.987, 9.573, 17.053], [4.028, 5.415, 20.849], [3.99, 6.808, 22.733], [5.971, 8.13, 22.677], [5.852, 9.532, 20.776], [7.928, 11.08, 24.708], [0.003, 1.499, 26.603], [2.013, 2.754, 26.569], [2.001, 4.189, 24.712], [7.959, 11.011, 28.458], [7.891, 1.326, 30.472], [2.071, 2.867, 30.62], [1.997, 4.219, 28.368], [7.957, 5.418, 24.623], [7.832, 6.726, 26.577], [2.001, 8.044, 26.548], [1.982, 9.57, 24.521], [7.961, 5.396, 28.495], [-0.001, 6.973, 30.325], [2.022, 8.372, 30.435], [2.141, 9.705, 28.503], [4.021, 11.08, 24.735], [3.994, 1.396, 26.711], [5.977, 2.735, 26.556], [5.976, 4.066, 24.611], [4.03, -0.214, 28.447], [4.119, 1.203, 30.339], [5.969, 2.716, 30.423], [5.99, 4.068, 28.493], [4.021, 5.406, 24.627], [4.142, 6.696, 26.573], [5.967, 8.13, 26.532], [5.984, 9.427, 24.621], [4.022, 5.391, 28.501], [3.996, 6.94, 30.356], [5.971, 8.376, 30.388], [5.853, 9.581, 28.361]]}, "run_times": ["r²SCAN+rVV10 relaxation of a strained layer in VASP, 2 runs (4 to 32 atoms): 121 to 2,211 s each on 16 vCPUs (AMD EPYC).", "r²SCAN and HSE06 levels of a strained layer in VASP, 2 runs (4 to 32 atoms): 413 to 1,106 s each on 16 vCPUs (AMD EPYC).", "r²SCAN levels of a strained layer, without and with spin–orbit coupling, in VASP, 2 runs (4 to 32 atoms): 45 to 633 s each on 16 vCPUs (AMD EPYC, Intel Xeon).", "r²SCAN relaxation of the superlattice in VASP (128 atoms): 3,452 s on 60 vCPUs (Intel Xeon)."]}